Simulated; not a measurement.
{"formula": "C12H32N2O20P4Sn6", "space_group": "P-1", "property": "Bader charges", "method": {"name": "r²SCAN+rVV10, with Bader's analysis of the density", "program": "our DFT code", "known_error": "In our tests on over 100 crystals, our DFT code's and VASP's mean charges of an element differed by 0.01 e in the median, and by about 0.3 e at most, in perchlorates, where our DFT code's match a calculation with all the electrons."}, "notes": ["Sites are numbered by element in the order of the structure's list, and are given only where an element's atoms differ by 0.05 e or more.", "A Bader charge is not an oxidation state: in a salt it's usually smaller, and in an alloy it also counts how the atoms share the space.", "Our own script averages the atoms' charges, and gives any maximum of the density on a bond between two like atoms of a non-metal or metalloid to those atoms.", "The values leave out spin–orbit coupling.", "The remaining notes are on the crystal's structure and ground state.", "The gap in r²SCAN+rVV10 is typically 20 to 30% too narrow, by our tests."], "structure": {"cell": {"a": 6.712, "b": 10.74, "c": 11.439, "alpha": 88.31, "beta": 80.25, "gamma": 73.39}, "sites": [["N", "2i", 0.0546, 0.2101, 0.3268], ["H", "2i", 0.0291, 0.268, 0.2528], ["H", "2i", 0.051, 0.3772, 0.5725], ["H", "2i", 0.099, 0.8072, 0.5016], ["H", "2i", 0.1738, 0.0107, 0.3555], ["H", "2i", 0.1993, 0.4267, 0.3126], ["H", "2i", 0.2131, 0.0586, 0.2062], ["H", "2i", 0.2206, 0.5422, 0.6206], ["H", "2i", 0.268, 0.76, 0.6087], ["H", "2i", 0.2647, 0.1709, 0.447], ["H", "2i", 0.3053, 0.5785, 0.4725], ["H", "2i", 0.3572, 0.3777, 0.4233], ["H", "2i", 0.3799, 0.1904, 0.2981], ["H", "2i", 0.379, 0.9089, 0.4932], ["H", "2i", 0.4213, 0.0946, 0.5986], ["H", "2i", 0.4239, 0.817, 0.2886], ["H", "2i", 0.4319, 0.2524, 0.8259], ["Sn", "2i", 0.091, 0.695, 0.1762], ["Sn", "2i", 0.3361, 0.5814, 0.8785], ["Sn", "2i", 0.3287, 0.8956, 0.9786], ["C", "2i", 0.0205, 0.427, 0.4892], ["C", "2i", 0.0989, 0.072, 0.2882], ["C", "2i", 0.1327, 0.7445, 0.5772], ["C", "2i", 0.1716, 0.6026, 0.5455], ["C", "2i", 0.2137, 0.3711, 0.3942], ["C", "2i", 0.2453, 0.229, 0.3677], ["P", "2i", 0.1284, 0.9799, 0.7361], ["P", "2i", 0.2047, 0.3415, 0.0388], ["O", "2i", 0.0011, 0.6269, 0.8698], ["O", "2i", 0.0344, 0.0974, 0.8215], ["O", "2i", 0.1727, 0.3104, 0.9143], ["O", "2i", 0.2369, 0.0103, 0.6168], ["O", "2i", 0.2509, 0.7227, 0.0112], ["O", "2i", 0.2653, 0.8681, 0.8006], ["O", "2i", 0.2914, 0.4622, 0.0298], ["O", "2i", 0.3621, 0.2277, 0.0884], ["O", "2i", 0.4203, 0.7887, 0.208], ["O", "2i", 0.4695, 0.8602, 0.4232]], "relaxed_in": "r²SCAN+rVV10", "starting_structure": "a measured one from the Crystallography Open Database"}, "values": {"mean_charges_e": {"N": -1.08, "H": 0.22, "Sn": 1.46, "C": 0.04, "P": 3.78, "O": -1.46}, "charges_of_unlike_sites_e": {"H1": 0.5, "H2": 0.0, "H3": 0.06, "H4": 0.09, "H5": 0.02, "H6": 0.09, "H7": 0.01, "H8": 0.07, "H9": 0.07, "H10": 0.03, "H11": 0.02, "H12": 0.11, "H13": 0.63, "H14": 0.63, "H15": 0.64, "H16": 0.62, "C1": 0.04, "C2": -0.35, "C3": 0.27, "C4": 0.01, "C5": 0.01, "C6": 0.24, "P1": 3.68, "P2": 3.87, "O1": -1.54, "O2": -1.54, "O3": -1.55, "O4": -1.55, "O5": -1.31, "O6": -1.53, "O7": -1.54, "O8": -1.54, "O9": -1.29, "O10": -1.28}, "mean_basin_volumes_Å3": {"N": 8.5, "H": 4.9, "Sn": 26.0, "C": 8.0, "P": 3.1, "O": 16.5}}, "ground_state": {"method": "r²SCAN+rVV10", "program": "our DFT code", "energy_above_hull_meV_per_atom": 78, "magnetic_order": "none"}, "run_times": {"this_property": ["Our DFT code, r²SCAN+rVV10 single point with Bader charges (76 atoms, 60 k-points): 55 s on 16 vCPUs (AMD EPYC)."]}}